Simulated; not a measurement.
{"formula": "V3MoS6", "space_group": "P6_322", "property": "relaxed structure and formation energy", "method": {"name": "r²SCAN", "program": "dft", "known_error": "On magnetic metals in our tests, it missed measured formation enthalpies by 0.08 eV per atom and volumes by 2% on average. Its competing phases and elements may have used any of our builds. Put on one zero, their energies agreed within 0.13 meV per atom in nine of ten, but about one magnetic run in fifty ended in another state."}, "notes": ["A learned potential took the relaxation's first steps, and DFT finished it. No distortion of lower symmetry was looked for, except any that an order of spins or orbitals brings, so the crystal may be unstable against one.", "The hull is built from a list of measured and predicted phases of these elements, in the same method. Most of those were relaxed by a learned potential and then loosely by DFT, which in a few left the potential's cell as it was.", "In our tests the cohesive energies of 22 transition metals missed by 0.4 eV per atom on average, and a compound carries its elements' errors in proportion.", "A label such as V1 counts that element's sites, in the structure's order.", "Through its 6 S, Mo shares faces with 2 V, and corners with 12 V. Through its 6 S, V1 shares edges with 6 V, and corners with 6 Mo. Through its 6 S, V2 shares a face with 1 Mo, edges with 6 V, and corners with 3 Mo.", "The formation energy is relative to bcc V, bcc Mo and orthorhombic S₈.", "Our list of phases has no other structure of this formula, so none was compared.", "r²SCAN can give a metal moments that are too large, or that the real one lacks, and can choose the wrong order."], "caution": "Some of these results are doubtful; see the notes after them.", "structure": {"cell": {"a": 5.575, "c": 12.04}, "sites": [["Mo", "2c", "1/3", "2/3", 0.25], ["V", "2a", 0, 0, 0], ["V", "4f", "1/3", "2/3", 0.5017], ["S", "12i", 0.0014, 0.334, 0.1212]], "relaxed_in": "r²SCAN", "before_relaxation": {"source": "a guess, made by putting other elements into a known structure and scaling its cell", "space_group": "P6_322", "cell": {"a": 5.592, "c": 11.92}, "sites": [["Mo", "2c", "1/3", "2/3", 0.25], ["V", "2a", 0, 0, 0], ["V", "4f", "1/3", "2/3", 0.5031], ["S", "12i", 0.0015, 0.3333, 0.1282]]}}, "values": {"formation_energy_eV_per_atom": -1.023, "energy_above_hull_meV_per_atom": 183, "cohesive_energy_eV_per_atom": 4.76, "band_gap_eV": 0.0, "states_at_fermi_level_per_eV_per_atom": 0.03, "unenhanced_sommerfeld_coefficient_mJ_per_K2_per_mol_of_atoms": 0.07, "density_g_per_cm3": 4.52, "volume_Å3_per_atom": 16.2, "magnetic_order": "antiferromagnetic", "kind_of_order_is_decided_in_this_method": true, "net_moment_μB_per_formula_unit": 0.0, "dimensions_of_bonding": 3, "is_polar": false, "nearest_neighbours_Å": {"V–S": 2.36, "Mo–S": 2.42}, "neighbours": {"Mo": "6 S at 2.42 Å and 2 V at 3.03 Å [MoS₆ octahedron, angles 83 to 97°]", "V1": "6 S at 2.36 Å and 6 V at 3.22 Å [VS₆ trigonal prism]", "V2": "6 S (3 at 2.36 and 3 at 2.37 Å), 1 Mo at 3.03 Å and 6 V at 3.22 Å [VS₆ trigonal prism]", "S": "3 V (2 at 2.36 and 1 at 2.37 Å) and 1 Mo at 2.42 Å"}, "lowest_mixture_of_other_formulas": [{"formula": "V3S4", "space_group": "C2/m", "share_of_atoms": 0.7, "formation_energy_eV_per_atom": -1.304, "structure_is_from": "the Materials Project"}, {"formula": "MoS2", "space_group": "P6_3/mmc", "share_of_atoms": 0.3, "formation_energy_eV_per_atom": -0.977, "structure_is_from": "the Materials Project"}], "energy_above_that_mixture_meV_per_atom": 183}, "notes_on_the_results": {"notes": ["The states at the Fermi level are averaged over about 0.1 eV. Its bands overlap so little that this average may be what gives it most of them, so they and the Sommerfeld coefficient are only rough.", "Any gap is under 0.05 eV, as the valence and conduction bands touch or nearly do.", "Its bands, in r²SCAN, touch or overlap only slightly, and that functional can close a real gap."]}, "run_times": {"relaxation_and_ground_state": ["The learned potential PET-OMat, first guess at the structure, which DFT may not use (20 atoms): 17 s on 4 vCPUs (AMD EPYC).", "r²SCAN single point, 2 runs (20 atoms): 22 s (196 k-points, light settings) and 24 s (32 k-points, spin-polarised) on 4 vCPUs (AMD EPYC).", "r²SCAN single point, 49 runs (spin-polarised): from 14 s (20 atoms, 196 k-points, light settings) to 1.7 min (40 atoms, 200 k-points) on 16 vCPUs (AMD EPYC), summing to 26 min.", "r²SCAN relaxation, 2 runs (spin-polarised): 50 s (40 atoms, 60 k-points, 5 steps) and 57 s (20 atoms, 196 k-points, 8 steps) on 16 vCPUs (AMD EPYC).", "r²SCAN single point, 3 runs (20 atoms, 196 k-points, spin-polarised, light settings): 73 s to 4.7 min each on 16 vCPUs (AMD EPYC), summing to 7.8 min.", "r²SCAN single point with band energies, 2 runs (40 atoms, 200 k-points, spin-polarised): 1.8 min (bands at 8 k-points) and 3.0 min (bands at 88 k-points) on 16 vCPUs (AMD EPYC).", "Together these used 11 vCPU-hours."]}}